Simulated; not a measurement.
{"formula": "Bi2Te3", "space_group": "C2/m", "property": "infrared spectrum", "method": {"name": "r²SCAN+rVV10, from the harmonic vibrations at Γ and the Born charges, with the response to a field in r²SCAN", "program": "dft", "known_error": "In our tests of r²SCAN on 200 measured infrared and Raman lines of 41 crystals, half of the frequencies were within 1.6% and nine in ten within 7%, soft ones worst, but no intensity was compared with a measurement."}, "notes": ["By symmetry, the optical modes are 10Ag + 5Bg, seen in Raman spectra alone; and 4Au + 8Bu, seen in infrared spectra alone.", "The lines are at their harmonic, transverse frequencies. Stability away from Γ wasn't calculated. Only some are described one by one, mostly the strongest. Intensities are areas, averaged over directions and for a mole of the formula as it's written. A relative one has the largest as 100, and is null where symmetry forbids the line. Brackets give the direction of the field that is absorbed. Only the main shares of the kinetic energy are given. A line with no motion named may still stretch bonds.", "The remaining notes are on the crystal's structure and ground state.", "Without spin–orbit coupling, the gap in r²SCAN+rVV10 of a compound of Pb, Bi or Po can be far wider than the real one, as it is in PbTe and Bi₂Te₃.", "With spin–orbit coupling a gap in r²SCAN+rVV10 is usually too narrow, so it needn't be nearer the real one than the gap without."], "caution": "Some of these results are doubtful; see the notes after them.", "values": {"infrared_active_lines": 12, "strongest_line_cm-1": null}, "structure": {"cell": {"a": 15.744, "b": 4.322, "c": 10.213, "beta": 94.43}, "sites": [["Bi", "4i", 0.0222, 0, 0.2892], ["Bi", "4i", 0.232, 0, 0.6937], ["Te", "4i", 0.1734, 0, 0.1362], ["Te", "4i", 0.3641, 0, 0.5046], ["Te", "4i", 0.4287, 0, 0.1385]], "relaxed_in": "r²SCAN+rVV10", "starting_structure": "a calculated one from the Materials Cloud three-dimensional crystals database, as copied in the data set Massive Atomic Diversity"}, "ground_state": {"method": "r²SCAN+rVV10", "program": "dft", "energy_above_hull_meV_per_atom": 66, "magnetic_order": "none"}, "notes_on_the_results": {"notes": ["The response to a field didn't converge with the k-points. The DFT code puts the error of ε∞ at 2.1. So the spectrum's numbers are only as calculated, and none but the number of lines counts as a value.", "Of the other modes, the infrared spectrum allows those at 38, 68, 134 and 143 cm⁻¹, and forbids those at 28, 33, 37, 52, 61, 76, 83, 88, 101, 108, 121, 126 and 138 cm⁻¹.", "The Born charges, as means over directions and each element's atoms, are 4.84 for Bi and −3.23 for Te.", "Spin–orbit coupling closes the gap in r²SCAN+rVV10, so these values, which leave it out, may be far off.", "The remaining notes are on the crystal's structure and ground state.", "The crystal lies 66 meV per atom above another structure of this formula, a measured one (COD 9012064) in space group R-3m."]}, "run_times": {"this_property": ["r²SCAN+rVV10 finite-difference Γ-point phonons with their ground state (10 atoms, 120 k-points): 11 min on 16 vCPUs (Intel Xeon).", "r²SCAN DFPT permittivity and Born charges with their ground state, 2 runs (10 atoms): 5.2 min (120 k-points, 864-point k-mesh for the field's response in a reduced basis) and 9.5 min (450 k-points, 960-point k-mesh for the field's response in a reduced basis) on 32 vCPUs (AMD EPYC).", "Together these used 11 vCPU-hours."]}}